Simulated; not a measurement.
{"formula": "Mg2SnS4", "space_group": "Pnma", "property": "point defect", "of": {"defect": "Al on Mg's site", "site": ["Mg", "4a", 0, 0, 0]}, "method": {"name": "r²SCAN supercell at one k-point, searched from several starting structures in PBEsol, corrected for its size, and set against HSE06's band edges", "program": "VASP 6.6.1, with our DFT code for the band edges and the permittivity, and pydefect 0.10.1 for the correction"}, "notes": ["Charges from +1 to −1 were calculated, in a supercell of 56 atoms whose images lie 9.8 Å apart. There, at one mean-value k-point, away from Γ, VASP relaxed twelve defect structures with PBEsol, and then, with r²SCAN, the best at each charge that the defect held. A relaxation stops, often at its first step in the second functional, once it is predicted to gain under 4 meV more in the first or 8 meV in the second, and that gain is counted. One that runs out of steps may have up to 50 meV left. The size correction (after Kumagai and Oba) uses a static permittivity of 9.5 to 10.8 by axis. Of two sites it is on the one that is lowest at a charge of +1, by 0.24 eV in PBEsol. Its other charges were started only there, and on another site its levels may differ.", "The remaining notes are on the crystal's structure and ground state.", "The gap in r²SCAN is typically 20 to 30% too narrow, by our tests."], "caution": "Some of these results are doubtful; see the notes after them.", "values": {"host_band_gap_eV": 3.24, "stable_charges": null, "transition_levels": [{"charges": "+1/0", "above_valence_band_eV": null, "below_conduction_band_eV": null}, {"charges": "0/-1", "above_valence_band_eV": null, "below_conduction_band_eV": null}], "formation_energy_with_fermi_level_at_valence_band_top_eV": {"+1": -1.23, "0": null, "-1": 4.26}, "formation_energy_with_fermi_level_in_mid_gap_eV": null, "growth_for_these_energies": {"favours_the_defect": "most", "chemical_potentials_from_elements_at_0_K_eV": {"Al": -2.48, "Mg": -2.86}, "in_equilibrium_with": ["the phases into which the crystal would decompose, in its place", "solid MgS from the Materials Project", "solid SnS₂ from the Materials Project", "solid Sn₂S₃ from the Materials Project", "solid MgAl₂S₄ from the Materials Project"]}, "unpaired_electrons": {"+1": 0, "0": 1, "-1": 0}}, "structure": {"cell": {"a": 13.011, "b": 7.541, "c": 6.242}, "sites": [["Mg", "4a", 0, 0, 0], ["Mg", "4c", 0.2306, 0.25, 0.4987], ["Sn", "4c", 0.41, 0.25, 0.9247], ["S", "4c", 0.0752, 0.25, 0.7511], ["S", "4c", 0.4078, 0.25, 0.3036], ["S", "8d", 0.1683, 0.5041, 0.2428]], "relaxed_in": "r²SCAN", "starting_structure": "a calculated one from the Materials Project"}, "ground_state": {"method": "r²SCAN", "program": "our DFT code", "energy_above_hull_meV_per_atom": 10, "magnetic_order": "none"}, "notes_on_the_results": {"notes": ["Aligned by the mean electrostatic potential, HSE06's valence-band top lies 0.42 eV below r²SCAN's, and its conduction-band bottom 0.14 eV above r²SCAN's, whose gap is 2.69 eV with the supercell's settings. These values leave out spin–orbit coupling, which hardly changes the ground state's gap. Unless it is said below, a deep level stays put while those edges move, so its depth changes by that edge's shift.", "The charges' crossing (+1/−1) lies 2.74 eV above the valence-band top.", "At a charge of +1, it has 6 S at 2.44 to 2.49 Å, where Mg had 6 S at 2.55 to 2.66 Å. At a charge of −1, it has 6 S at 2.24 to 2.59 Å, where Mg had 6 S at 2.55 to 2.66 Å. At a charge of 0 the defect has the localised electron. 33% of its orbital is on one Sn, with 56% in all on four S nearby. The Sn's 4 bonds to S, of 2.37 to 2.44 Å, lengthen by between 0.10 and 0.18 Å.", "These energies put the crystal 10 meV per atom above its competing phases of other formulas, which is within the functional's error, so it is taken as level with them, which narrows the chemical potentials' range or fixes them.", "The following capture's numbers are only for information, and aren't settled, since the energy of one of its two charges isn't. At a charge of 0 the defect can capture a hole from the valence-band top, which frees 2.35 eV. The atoms then move, by 2.4 amu^½ Å in mass-weighted distance, and give 0.78 eV to phonons, so the emission peaks at 1.57 eV. Of that relaxation, 0.17 eV is the correction for the cell's size, mostly for the ions' polarisation beyond it. The motion and its forces are only those within the cell. By the forces that set off that motion, the phonons' mean energy is 35 meV, and so the Huang–Rhys factor is 22. That makes the band 0.39 eV wide at half its height in the cold, and 0.51 eV at 300 K. The two states' parabolas cross 0.80 eV up, which is the classical barrier to capture without light. Any error in HSE06's gap passes into these energies.", "At a charge of 0 the electron is loosely trapped. In our tests such ones came out up to 1.1 eV deeper than in HSE06, so that charge's energy and levels aren't settled. That charge may be the lowest in mid-gap, so the energy there isn't settled.", "These numbers aren't settled, and are only for information. The charges that came out stable are +1, 0 and −1. With the Fermi level at the valence-band top, the formation energy came out at 1.13 eV at a charge of 0. A localised carrier's energy is from an orbital of the distorted cell without it, and moves with its band edge from r²SCAN to HSE06. Counted from the valence-band top, the runs put the level (+1/0) at 2.35 eV and the level (0/−1) at 3.13 eV. In mid-gap the formation energy came out at 0.40 eV.", "With the Fermi level less than 1.23 eV above the valence-band top its energy is below zero, so it would form until it had pushed the Fermi level back.", "Only the nearest neighbours are listed, so longer bonds may be left out. HSE06 often makes so wide a gap too narrow, by a few tenths of an eV or, in the widest, by over 2 eV, so levels may lie further from one edge or both than is given, and one just inside the true gap may be missed. The edges' error also passes into the formation energies of charged states, and of those with a shallow or localised carrier."], "on_the_method": {"known_error": "Twenty donors' levels were 0.15 eV from measured ones on average, but the seven deeper than 0.1 eV were 0.4 off and the worst 1.4; formation energies were 0.5 eV off for Schottky and Frenkel pairs, nearly all in halides, and a like calculation of neutral oxygen vacancies was 0.8 eV off."}}, "run_times": {"this_property": ["Our DFT code, r²SCAN single point (28 atoms, 18 k-points): 11 s on 4 vCPUs (AMD EPYC).", "Our DFT code, HSE06 single point (28 atoms, 18 k-points): 98 s on 32 vCPUs (Intel Xeon).", "Our DFT code, r²SCAN single point with band energies (28 atoms, 32 k-points, bands at 4 k-points): 16 s on 4 vCPUs (AMD EPYC).", "Our DFT code, r²SCAN DFPT Γ-point phonons, permittivity and Born charges with their ground state (28 atoms, 24 k-points, further k-points of its own for the field's response): 2.8 min on 16 vCPUs (AMD EPYC).", "pydefect, finite-size charge corrections, 15 runs: 2 to 3 s each on 4 vCPUs, summing to 32 s.", "Its runs, timed or not, include those on the perfect crystal, and any on an element, but not those behind its hull of competing phases."]}}